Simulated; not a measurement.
{"formula": "Nb2V4Co3C3", "space_group": "C2/c", "property": "Bader charges", "method": {"name": "r²SCAN, with Bader's analysis of the density", "program": "our DFT code", "known_error": "In our tests on over 100 crystals, our DFT code's and VASP's mean charges of an element differed by 0.01 e in the median, and by about 0.3 e at most, in perchlorates, where our DFT code's match a calculation with all the electrons."}, "notes": ["Sites are numbered by element in the order of the structure's list, and are given only where an element's atoms differ by 0.05 e or more.", "A Bader charge is not an oxidation state: in a salt it's usually smaller, and in an alloy it also counts how the atoms share the space.", "Our own script averages the atoms' charges, and gives any maximum of the density on a bond between two like atoms of a non-metal or metalloid to those atoms.", "Electrons between the atoms, as in an electride, count as an atom's unless the density has a maximum there.", "The remaining notes are on the crystal's structure and ground state.", "r²SCAN puts the magnetic metals Cr, Fe and Co too low in energy beside many of their compounds, so one that has been made can seem unstable, most of all where that element is among its competing phases.", "r²SCAN can give a metal moments that are too large, or that the real one lacks, and can choose the wrong order."], "values": {"mean_charges_e": {"Nb": 1.34, "V": 1.21, "Co": -0.75, "C": -1.75}, "charges_of_unlike_sites_e": {"Co1": -0.8, "Co2": -0.72}, "mean_basin_volumes_Å3": {"Nb": 13.7, "V": 8.8, "Co": 14.6, "C": 10.3}}, "structure": {"cell": {"a": 8.843, "b": 5.022, "c": 12.751, "beta": 103.57}, "sites": [["Nb", "8f", 0.0422, 0.0818, 0.8812], ["V", "8f", 0.1107, 0.4098, 0.0855], ["V", "8f", 0.2236, 0.4184, 0.4144], ["Co", "4e", 0, 0.4194, 0.25], ["Co", "8f", 0.2492, 0.1618, 0.2505], ["C", "4c", 0.25, 0.25, 0], ["C", "8f", 0.0836, 0.2496, 0.5005]], "relaxed_in": "r²SCAN", "starting_structure": "a calculated one from the Open Quantum Materials Database"}, "ground_state": {"method": "r²SCAN", "program": "our DFT code", "energy_above_hull_meV_per_atom": 46, "magnetic_order": "ferrimagnetic"}, "run_times": {"this_property": ["Our DFT code, r²SCAN single point with Bader charges (24 atoms, 363 k-points, spin-polarised): 5.3 min on 16 vCPUs (Intel Xeon)."]}}